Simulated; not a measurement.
{"formula": "Bi2(SO4)3", "space_group": "P2_1/c", "property": "band gap", "method": {"name": "HSE06, without phonons or spin–orbit coupling, but for the values that name the coupling", "program": "dft", "known_error": "In our tests on 56 compounds of Tl, Pb or Bi, HSE06 without spin–orbit coupling missed the measured gap by 0.5 eV on average, and was usually too wide."}, "notes": ["The change that spin–orbit coupling makes to the gap is from HSE06 made self-consistent with it.", "HSE06's band edges weren't searched for again with the coupling, so its gap with that may really be narrower.", "In our tests on 16 gaps under 4 eV, HSE06 with the coupling was 0.2 eV narrower than measured on average, and it can be 1 eV narrower in an ionic crystal.", "Coordinates of k are in the reciprocal axes of the conventional cell."], "caution": "The crystal's structure or ground state is in some doubt; see the notes after the results.", "values": {"band_gap_eV": 5.63, "gap_type": "indirect", "valence_top_at": "zone-boundary point k = (0.5, 0, 0)", "conduction_bottom_at": "Γ", "least_direct_gap_eV": 5.73, "least_direct_gap_at": "Γ", "band_gap_with_spin_orbit_eV": 4.51, "least_direct_gap_with_spin_orbit_eV": 4.6}, "structure": {"cell": {"a": 8.811, "b": 9.437, "c": 14.479, "beta": 121.81}, "sites": [["Bi", "4e", 0.1481, 0.0274, 0.3824], ["Bi", "4e", 0.3449, 0.0406, 0.117], ["S", "4e", 0.0237, 0.6352, 0.6304], ["S", "4e", 0.2542, 0.1059, 0.6612], ["S", "4e", 0.4472, 0.7596, 0.9916], ["O", "4e", 0.0404, 0.7278, 0.1845], ["O", "4e", 0.127, 0.5251, 0.7158], ["O", "4e", 0.123, 0.0778, 0.6939], ["O", "4e", 0.0984, 0.6406, 0.5606], ["O", "4e", 0.1681, 0.0949, 0.9336], ["O", "4e", 0.161, 0.0997, 0.5411], ["O", "4e", 0.2633, 0.7052, 0.9425], ["O", "4e", 0.3282, 0.2517, 0.2004], ["O", "4e", 0.3971, -0.0018, 0.7087], ["O", "4e", 0.4249, 0.146, 0.4452], ["O", "4e", 0.4721, 0.6919, 0.4026], ["O", "4e", 0.4769, 0.6201, 0.5647]], "relaxed_in": "r²SCAN", "starting_structure": "a calculated one from the Alexandria database"}, "ground_state": {"method": "r²SCAN", "program": "dft", "energy_above_hull_meV_per_atom": 20, "band_gap_eV": 4.71, "band_gap_with_spin_orbit_eV": 3.62, "magnetic_order": "none"}, "notes_on_the_results": {"notes": ["The remaining notes are on the crystal's structure and ground state.", "The crystal's relaxation moved far from the starting structure.", "The crystal lies 20 meV per atom above another structure of this formula, one from the Materials Project in space group C2/c.", "The ground state's band edges weren't searched for again with spin–orbit coupling, so its gap with that may be too wide."]}, "run_times": {"this_property": ["HSE06 single point with band energies (68 atoms, 6 k-points, bands at 6 k-points): 56 s on 32 vCPUs (AMD EPYC).", "HSE06 single point (68 atoms, 4 k-points): 16 s on 32 vCPUs (AMD EPYC).", "HSE06+SOC single point (68 atoms, 4 k-points): 3.1 min on 32 vCPUs (Intel Xeon).", "Together these used 2.3 vCPU-hours."]}}